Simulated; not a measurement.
{"formula": "Ni5CuGa2", "space_group": "Pbam", "property": "plasma frequency and Fermi velocity", "method": {"name": "r²SCAN", "program": "The DFT code and BoltzTraP2 26.3.1", "known_error": "In our tests on 28 metals, its plasma frequencies missed the measured ones by 13% in the median and were mostly too high, most of all in the magnets Fe and FeSn, at 1.7 and 2.6 times the measured."}, "notes": ["BoltzTraP2 interpolated the bands from 512 irreducible k-points. The sums over the Fermi surface are at 300 K, without spin–orbit coupling. The plasma frequency is Drude's, unscreened. All electrons are taken to have one mean free path λ, which isn't calculated. Correlations that make electrons heavier are left out.", "These are the figures of the magnetic order that is given, and can change much with that order."], "caution": "The crystal's structure or ground state is in some doubt; see the notes after the results.", "values": {"plasma_frequency_eV": 3.32, "rms_fermi_velocity_1e5_m_per_s": 2.72, "resistivity_times_mean_free_path_1e-16_ohm_m2": 15.4, "lowest_plasma_frequency_eV": 3.05, "highest_plasma_frequency_eV": 3.47, "resistivity_times_mean_free_path_along_best_axis_1e-16_ohm_m2": 14.2, "resistivity_times_mean_free_path_along_worst_axis_1e-16_ohm_m2": 16.7, "spin_polarisation_of_current_percent": 32}, "structure": {"cell": {"a": 4.99, "b": 9.978, "c": 3.598}, "sites": [["Ni", "2a", 0, 0, 0], ["Ni", "4g", 0.0155, 0.2501, 0], ["Ni", "4h", 0.2392, 0.6236, 0.5], ["Cu", "2c", 0, 0.5, 0], ["Ga", "4h", 0.2345, 0.8714, 0.5]], "relaxed_in": "r²SCAN", "starting_structure": "a calculated one from the Alexandria database"}, "ground_state": {"method": "r²SCAN", "program": "dft", "energy_above_hull_meV_per_atom": 13, "magnetic_order": "ferromagnetic"}, "notes_on_the_results": {"notes": ["The plasma frequency is 3.47 eV along b, 3.43 along a and 3.05 along c, with a root mean square of 3.32.", "The resistivity times λ is 14.2 × 10⁻¹⁶ Ω m² along a, 15.6 along b and 16.7 along c, with a harmonic mean of 15.4.", "The mean plasma frequency is 2.69 eV for the majority spin and 1.94 eV for the minority spin, which add in squares. In these sums the two spins have 0.12 and 0.52 states per eV and atom, with root-mean-square velocities of 5.08 and 1.77 × 10⁵ m/s. With one relaxation time, the current's spin polarisation is 32%, in favour of the majority spin.", "The remaining notes are on the crystal's structure and ground state.", "DFT often gives a metal weak moments that the real one lacks, so this one's may not be real."]}, "run_times": {"this_property": ["r²SCAN single point with band energies, 6 runs (16 atoms, 512 k-points, spin-polarised): from 33 s (bands at 210 k-points) to 1.9 min (bands at 320 k-points) on 16 vCPUs, summing to 7.0 min.", "BoltzTraP2, band interpolation and Boltzmann transport, 3 runs (16 atoms): from 8 s (26 bands, 88 irreducible k-points) to 9 s (27 bands, 512 irreducible k-points) on 4 vCPUs (AMD EPYC), summing to 25 s.", "Together these used 1.9 vCPU-hours."]}}